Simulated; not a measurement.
{"formula": "TlHgCl3", "space_group": "Pnma", "property": "relaxed structure and ground state", "method": {"name": "PBE0", "program": "dft", "in_general": "The crystal is relaxed with density functional theory in a plane-wave PAW code, using PBE0, a hybrid functional with a quarter of exact exchange, with spin. DFT starts from a learned potential's guess (PET-MAD or PET-OMat) where that lies near the starting structure, and from the starting structure too where the guess goes far. A few collinear magnetic orders are tried wherever a moment survives, and the relaxation keeps the starting symmetry unless such an order lowers it. All this is at 0 K, for perfectly ordered crystals, without zero-point energy, spin–orbit coupling, a Hubbard U or long-range dispersion forces. Here r²SCAN relaxes each crystal first and searches its magnetic orders. PBE0 then relaxes it again on a coarser k-mesh, and its energy is corrected to the usual mesh by the change that r²SCAN shows between the two. In HSE06, where we tested it, that leaves an error of about 2 meV per atom in an insulator, and up to 20 in a metal. Where both functionals give a crystal no moments and a gap of over 0.15 eV, and r²SCAN shows that the coarser mesh displaces its structure, that is corrected in the same way.", "caveats": ["Here k is in the reciprocal axes of the conventional cell. PBE0 is meant for wide gaps. In our tests, those that it put under 5 eV were 0.5 eV too wide on average, though ZnO's and AgCl's were a little too narrow.", "Spin–orbit coupling, which is left out, may narrow this gap. In our tests on 202 insulators with thallium, pooled over methods from PBE and r²SCAN to hybrids and G₀W₀, it took 0.15 eV off the gap in the median, and up to 1.0."]}, "structure": {"cell": {"a": 9.83, "b": 4.485, "c": 14.253}, "sites": [["Tl", "4c", 0.0234, 0.25, 0.1538], ["Hg", "4c", 0.3307, 0.25, 0.9606], ["Cl", "4c", 0.235, 0.25, 0.8099], ["Cl", "4c", 0.3454, 0.25, 0.5231], ["Cl", "4c", 0.4538, 0.25, 0.1019]], "relaxed_in": "PBE0", "starting_structure": "a calculated one from the Materials Project", "before_relaxation": {"space_group": "Pnma", "cell": {"a": 9.248, "b": 4.37, "c": 14.073}, "sites": [["Tl", "4c", 0.048, 0.25, 0.1662], ["Hg", "4c", 0.3273, 0.25, 0.9534], ["Cl", "4c", 0.2277, 0.25, 0.7953], ["Cl", "4c", 0.3445, 0.25, 0.5162], ["Cl", "4c", 0.4571, 0.25, 0.1034]]}}, "values": {"volume_Å3_per_atom": 31.42, "density_g_per_cm3": 5.41, "formation_energy_eV_per_atom": -0.902, "band_gap_eV": 4.8, "least_direct_gap_eV": 4.82, "magnetic_order": "none"}, "notes_on_the_results": {"notes": ["Relaxed TlHgCl₃: space group Pnma, 20 atoms in the primitive cell, 31.42 Å³ per atom, 5.41 g/cm³", "Neighbours: Tl has 6 Cl at 3.07 to 3.55 Å [2 more Cl at 3.95 Å]. Hg has 6 Cl (2 at 2.34 to 2.35 and 4 at 2.97 to 3.21 Å, the nearest two 173° apart). Cl1 has 1 Hg at 2.34 Å and 2 Tl at 3.43 Å. Cl2 has 2 Hg at 2.97 Å and 3 Tl (1 at 3.07 and 2 at 3.19 Å). Cl3 has 3 Hg (1 at 2.35 and 2 at 3.21 Å) and 1 Tl at 3.55 Å.", "The strongest bonds, judged by their lengths, form chains, and the shortest contact between those is Hg–Cl at 3.21 Å.", "Formation energy: −0.902 eV per atom, from hcp Tl (space group P6_3/mmc), bcc Hg (space group Im-3m; PBE0 puts this form 18 meV per atom lower than α-Hg) and Cl₂ molecules.", "Magnetism: no moments.", "r²SCAN had relaxed the crystal to 28.53 Å³ per atom.", "Band gap (PBE0): 4.80 eV, indirect, from a point near k = (0.22, 0, 0) to a point near k = (0.25, 0, 0.38). At their nearest, the two edges' k-points lie 0.17 Å⁻¹ apart. The least direct gap is 4.82 eV, at a point near k = (0.25, 0, 0.38). Spin–orbit coupling, which is left out, may narrow this gap. In our tests on 202 insulators with thallium, pooled over methods from PBE and r²SCAN to hybrids and G₀W₀, it took 0.15 eV off the gap in the median, and up to 1.0. On this structure r²SCAN's gap is 3.38 eV, and its least direct gap is 3.39 eV. Here k is in the reciprocal axes of the conventional cell. PBE0 is meant for wide gaps. In our tests, those that it put under 5 eV were 0.5 eV too wide on average, though ZnO's and AgCl's were a little too narrow."]}, "run_times": {"this_calculation": ["r²SCAN single point, 3 runs (20 atoms): from 5 s (6 k-points) to 15 s (16 k-points, spin-polarised) on 4 vCPUs (AMD EPYC), summing to 33 s.", "r²SCAN relaxation, 2 runs (20 atoms): 16 s (72 k-points, 2 steps) and 20 s (16 k-points, 10 steps) on 16 vCPUs (Intel Xeon).", "PBE0 relaxation (20 atoms, 6 k-points, 9 steps): 99 s on 16 vCPUs (AMD EPYC).", "r²SCAN single point with band energies, 2 runs (20 atoms, 16 k-points): 9 s (bands at 23 k-points) and 13 s (bands at 46 k-points) on 16 vCPUs (AMD EPYC).", "r²SCAN single point with band energies (20 atoms, 16 k-points, bands at 10 k-points): 11 s on 4 vCPUs (AMD EPYC).", "PBE0 single point with band energies (20 atoms, 12 k-points, bands at 5 k-points): 24 s on 32 vCPUs (AMD EPYC).", "Together these used 58 vCPU-minutes."]}}